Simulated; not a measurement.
{"formula": "NaBa3FeO6", "space_group": "R-3c", "property": "band gap", "method": {"name": "HSE06, without phonons or spin–orbit coupling", "program": "dft", "known_error": "In our tests on 44 magnetic insulators of 3d metals, HSE06 missed the measured gap, mostly an edge of absorption, by 0.7 eV on average, and was usually too wide."}, "notes": ["HSE06's band edges were sought on its k-mesh, at points where the ground state's bands lie at or near their edges, and where its own levels pointed to a narrower gap. So a place that symmetry doesn't fix is usually taken from those bands, and is only rough.", "Excitations within a partly filled d shell can absorb light far below this gap.", "Coordinates of k are in the reciprocal axes of the conventional cell.", "The remaining notes are on the crystal's structure and ground state.", "r²SCAN+U can choose the wrong magnetic order, or give one to a crystal that really has none."], "structure": {"cell": {"a": 10.019, "c": 11.745}, "sites": [["Na", "6a", 0, 0, 0.25], ["Ba", "18e", 0.3561, 0, 0.25], ["Fe", "6b", 0, 0, 0], ["O", "36f", 0.0142, 0.1611, 0.4043]], "relaxed_in": "r²SCAN+U (U = 2.5 eV on Fe)", "starting_structure": "a guess, made by putting other elements into another crystal's structure, and relaxing or resizing it with learned potentials"}, "values": {"band_gap_eV": 2.64, "gap_type": "indirect, but nearly direct", "valence_top_at": "near k = (0.33, 0.33, 0)", "conduction_bottom_at": "zone-boundary point k = (0.5, 0.5, 0)", "least_direct_gap_eV": 2.65, "least_direct_gap_at": "near k = (0, 0.33, 0.67)", "sizes_of_the_largest_moments_within_atomic_spheres_μB": {"Fe": 2.87}}, "ground_state": {"method": "r²SCAN+U", "program": "dft", "energy_above_hull_meV_per_atom": 0, "band_gap_eV": 1.58, "magnetic_order": "antiferromagnetic"}, "notes_on_the_results": {"notes": ["At their nearest, the two edges' k-points lie 0.21 Å⁻¹ apart."]}, "run_times": {"this_property": ["HSE06 single point with band energies (22 atoms, 3×3×3 k-mesh, bands at 3 k-points, spin-polarised): 2.0 min on 16 vCPUs (Intel Xeon)."]}}